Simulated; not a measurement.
{"formula": "Sr2MgMoO6", "space_group": "I4/m", "property": "point defect", "of": {"defect": "La on Sr's site"}, "method": {"name": "r²SCAN supercell at one k-point, searched from several starting structures in PBEsol, corrected for its size, and set against HSE06's band edges", "program": "VASP 6.6.1, with our DFT code for the band edges and the permittivity, and pydefect 0.10.1 for the correction", "known_error": "Twenty donors' levels were 0.15 eV from measured ones on average, but the seven deeper than 0.1 eV were 0.4 off and the worst 1.4; formation energies were 0.5 eV off for Schottky and Frenkel pairs, nearly all in halides, and a like calculation of neutral oxygen vacancies was 0.8 eV off."}, "notes": ["Charges from +1 to −1 were calculated, in a supercell of 60 atoms whose images lie 9.6 Å apart. There, at one mean-value k-point, away from Γ, VASP relaxed ten defect structures with PBEsol, and then, with r²SCAN, the best at each charge that the defect held. A relaxation stops, often at its first step in the second functional, once it is predicted to gain under 4 meV more in the first or 8 meV in the second, and that gain is counted. One that runs out of steps may have up to 50 meV left. The size correction (after Kumagai and Oba) uses a static permittivity of 21 to 25 by axis.", "Only the nearest neighbours are listed, so longer bonds may be left out. In such a compound of Mo, HSE06's gap may be too wide as well as too narrow, and the levels' depths err with it. The edges' error also passes into the formation energies of charged states, and of those with a shallow or localised carrier.", "The remaining notes are on the crystal's structure and ground state.", "A measured crystal that otherwise matches it is reported with a distortion to a lower symmetry, which the calculated one lacks.", "The gap in r²SCAN is typically 20 to 30% too narrow, by our tests."], "caution": "Some of these results are doubtful; see the notes after them.", "values": {"host_band_gap_eV": 3.54, "stable_charges": [1, 0], "further_charges_may_be_stable": true, "transition_levels": [{"charges": "+1/0", "above_valence_band_eV": 3.02, "below_conduction_band_eV": 0.52, "kind": "electron localised at the defect"}], "formation_energy_with_fermi_level_at_valence_band_top_eV": {"+1": -3.24, "0": -0.22}, "formation_energy_with_fermi_level_in_mid_gap_eV": -1.47, "growth_for_these_energies": {"favours_the_defect": "most", "chemical_potentials_from_elements_at_0_K_eV": {"La": -4.22, "Sr": -3.0}, "in_equilibrium_with": ["elemental Mo", "solid MgO from the Materials Project", "solid SrMoO₄ from the Materials Project", "solid La₅Mo₂O₁₂ (structure by analogy)"]}, "unpaired_electrons": {"+1": 0, "0": 1}, "capture_of_a_carrier": {"charge_before": 0, "captures": "hole", "zero_phonon_line_eV": 3.02, "relaxation_energy_eV": 0.78, "mean_phonon_energy_meV": 75, "huang_rhys_factor": 10.4, "classical_barrier_to_nonradiative_capture_eV": 1.63, "emission_peak_if_radiative_eV": 2.25, "emission_width_at_300_K_eV": 0.6}}, "structure": {"cell": {"a": 5.559, "c": 7.96}, "sites": [["Sr", "4d", 0, 0.5, 0.25], ["Mg", "2a", 0, 0, 0], ["Mo", "2b", 0, 0, 0.5], ["O", "4e", 0, 0, 0.259], ["O", "8h", 0.2239, 0.2946, 0]], "relaxed_in": "r²SCAN", "starting_structure": "a calculated one from the Materials Project"}, "ground_state": {"method": "r²SCAN", "program": "our DFT code", "energy_above_hull_meV_per_atom": 0, "magnetic_order": "none"}, "notes_on_the_results": {"notes": ["Its formation energy is below zero at every Fermi level, so either the crystal takes up this defect in bulk, or a competing phase that would limit it isn't listed.", "Aligned by the mean electrostatic potential, HSE06's valence-band top lies 0.73 eV below r²SCAN's, and its conduction-band bottom 0.24 eV above r²SCAN's, whose gap is 2.57 eV with the supercell's settings. Unless it is said below, a deep level stays put while those edges move, so its depth changes by that edge's shift.", "At the level (+1/0) the electron is localised on a single Mo (one with 6 O neighbours). Its energy is taken from the orbital that it fills, in the distorted cell with that orbital empty, since r²SCAN would spread it out, and moves with the conduction-band bottom from r²SCAN to HSE06. It isn't known whether the defect can turn negative, since no starting structure put a second electron into the first one's distortion.", "At a charge of +1, it has 12 O at 2.51 to 3.02 Å, where Sr had 12 O at 2.61 to 3.00 Å. At a charge of 0 the defect has the localised electron. 69% of its orbital is on one Mo, with 13% in all on two O nearby. The Mo's 6 bonds to O, of 1.90 to 1.95 Å, change by between −0.01 and +0.06 Å.", "At a charge of 0 the defect can capture a hole from the valence-band top, which frees 3.02 eV. The atoms then move, by 2.0 amu^½ Å in mass-weighted distance, and give 0.78 eV to phonons, so the emission peaks at 2.25 eV. Of that relaxation, 0.34 eV is the correction for the cell's size, mostly for the ions' polarisation beyond it. The motion and its forces are only those within the cell. By the forces that set off that motion, the phonons' mean energy is 75 meV, and so the Huang–Rhys factor is 10. That makes the band 0.57 eV wide at half its height in the cold, and 0.60 eV at 300 K. The two states' parabolas cross 1.6 eV up, which is the classical barrier to capture without light. Any error in HSE06's gap passes into these energies. Stiff modes rule the phonons' mean energy, so the Huang–Rhys factor is a lower bound. The hole is taken from its band's edge, though by this method it first traps itself in this crystal, by 0.55 eV, which would lower the zero-phonon line by as much. In our tests in GaN, this method's emission peaks were 0.15 to 0.9 eV too low.", "Where La has a partly filled d or f shell, its levels are less sure, since r²SCAN misplaces such a shell. At a charge of −1 the extra electrons spread widely from each of the search's usual starting structures that settled in PBEsol, whose conduction band lies too low. So four distorted starting structures were relaxed again at a k-point where that band lies 0.07 eV higher. None gave a settled structure with those electrons localised in the gap. A DX centre isn't ruled out.", "By this method an electron also traps itself in the perfect crystal, by 0.33 eV, so no more than the rest of its depth binds it to the defect.", "O₂ is taken as no richer than at 1000 K and 1 bar, and all else is at 0 K. With the Fermi level less than 3.24 eV above the valence-band top its energy is below zero, so it would form until it had pushed the Fermi level back."]}, "run_times": {"this_property": ["Our DFT code, r²SCAN single point (10 atoms, 4×4×4 k-mesh): 7 s on 4 vCPUs (AMD EPYC).", "Our DFT code, HSE06 single point with band energies (10 atoms, 4×4×4 k-mesh, bands at 3 k-points): 27 s on 16 vCPUs (AMD EPYC).", "Our DFT code, r²SCAN single point with band energies (10 atoms, 6×6×6 k-mesh, bands at 4 k-points): 8 s on 4 vCPUs (AMD EPYC).", "Our DFT code, r²SCAN DFPT Γ-point phonons, permittivity and Born charges with their ground state (10 atoms, 5×5×5 k-mesh, further k-points of its own for the field's response): 13 s on 16 vCPUs (AMD EPYC).", "pydefect, finite-size charge corrections, 13 runs: 2 to 5 s each on 4 vCPUs, summing to 41 s.", "Its runs, timed or not, include those on the perfect crystal, and any on an element, but not those behind its hull of competing phases."]}}